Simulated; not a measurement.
{"formula": "Zr2FeGe", "space_group": "P2_1/m", "property": "electric field gradients and quadrupole couplings", "method": {"name": "r²SCAN", "program": "dft", "known_error": "In our tests on 74 crystals, none a known magnet or with a U, 83 quadrupole couplings lay typically 10% from the measured ones, but small ones can be far off, and in four salts with nearly degenerate d orbitals Fe's Mössbauer splittings were mostly 1.6 to 3 times too large."}, "notes": ["The gradients are for atoms at rest. Vzz is the tensor's principal value of largest size. A coupling is the size of eQVzz/h, for the isotope's tabulated quadrupole moment Q (Stone, IAEA, INDC(NDS)-0833, 2021). A site's number counts its element's sites in the structure's order.", "The gradients are those of the magnetic state, whose order, uneven filling of the orbitals or slight distortion can give a site a gradient or an asymmetry that the structure's symmetry forbids. Where it makes a site's atoms differ, the largest is given. An NQR line leaves out the hyperfine field of that order, which would split it.", "The remaining notes are on the crystal's structure and ground state.", "r²SCAN puts the magnetic metals Cr, Fe and Co too low in energy beside many of their compounds, so one that has been made can seem unstable, most of all where that element is among its competing phases.", "r²SCAN can give a metal moments that are too large, or that the real one lacks, and can choose the wrong order."], "caution": "Some of these results are doubtful; see the notes after them.", "values": {"sites": {"Zr1": {"Vzz_1e21_V_per_m2": 3.86, "asymmetry": 0.57, "isotope": "91Zr", "quadrupole_coupling_size_MHz": 16.4, "highest_NQR_line_MHz": 4.67}, "Zr2": {"Vzz_1e21_V_per_m2": -2.6, "asymmetry": 0.36, "isotope": "91Zr", "quadrupole_coupling_size_MHz": 11.1, "highest_NQR_line_MHz": 3.24}, "Fe": {"Vzz_1e21_V_per_m2": 5.16, "asymmetry": 0.09}, "Ge": {"Vzz_1e21_V_per_m2": 5.91, "asymmetry": 0.28, "Vzz_axis": "along c", "isotope": "73Ge", "quadrupole_coupling_size_MHz": 28.0, "highest_NQR_line_MHz": 4.64}}}, "structure": {"cell": {"a": 5.481, "b": 3.973, "c": 7.102, "beta": 109.35}, "sites": [["Zr", "2e", 0.2052, 0.25, 0.4381], ["Zr", "2e", 0.2108, 0.25, 0.914], ["Fe", "2e", 0.6594, 0.25, 0.286], ["Ge", "2e", 0.6539, 0.25, 0.7896]], "relaxed_in": "r²SCAN", "starting_structure": "a guess, made by putting other elements into a known structure and scaling its cell"}, "ground_state": {"method": "r²SCAN", "program": "dft", "energy_above_hull_meV_per_atom": 150, "magnetic_order": "antiferromagnetic"}, "notes_on_the_results": {"notes": ["By Löwdin's projections, Ge's p orbital along the axis of Vzz holds 1.08 electrons, and the two across it 1.14 each on average. These counts move charge from anions to cations, so they compare only between sites with like neighbours, and to about 0.03 electron. In our tests an imbalance of under 0.2 electron followed the gradient poorly.", "At Zr1, Zr2 and Fe, a coarser mesh of k-points may change the gradient by up to a quarter, or by 0.04 × 10²¹ V/m² where it is small."]}, "run_times": {"this_property": ["r²SCAN single point with electric field gradients, 2 runs (8 atoms, spin-polarised): 3.0 min (1,188 k-points) and 6.8 min (2,652 k-points) on 16 vCPUs (AMD EPYC).", "r²SCAN single point (8 atoms, 616 k-points, spin-polarised): 3.2 min on 16 vCPUs (AMD EPYC).", "Together these used 3.5 vCPU-hours."]}}